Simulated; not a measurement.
{"formula": "Sr2MgOsO6", "space_group": "I4/m", "property": "Raman spectrum", "method": {"name": "harmonic modes at Γ, from force constants by displacements in r²SCAN", "program": "The DFT code, with our own scripts for the modes and their symmetries", "known_error": "In our tests on 8 metals, half of 23 measured Raman lines were met within 2.1%, but three were 13 to 15% off."}, "notes": ["Only a few kinds of bond are examined in naming a mode's motion, so it may also stretch others.", "The lines' areas aren't calculated.", "Scattering by magnons is left out.", "The k-points can move a metal's low modes far: in our tests a denser mesh raised one by half in one metal, and made a large imaginary one real in another.", "The values leave out spin–orbit coupling.", "The remaining notes are on the crystal's structure and ground state.", "Without a U, r²SCAN can turn an insulating oxide or halide with moments into a metal.", "The magnetic orders were compared without spin–orbit coupling, which is strong on Os, and can change which is lowest.", "r²SCAN can give a metal moments that are too large, or that the real one lacks, and can choose the wrong order."], "caution": "Some of these results are doubtful; see the notes after them.", "values": {"lines_allowed_by_symmetry": 9, "strongest_line_cm-1": null, "strongest_line_percent_of_area": null, "strongest_line_efficiency_1e-9_per_cm_per_sr": null, "total_efficiency_1e-9_per_cm_per_sr": null, "lines": [{"frequency_cm-1": 35, "symmetry": "Eg", "kinetic_energy_and_motion": "O 97%"}, {"frequency_cm-1": 132, "symmetry": "Ag", "kinetic_energy_and_motion": "O 100%"}, {"frequency_cm-1": 135, "symmetry": "Eg", "kinetic_energy_and_motion": "Sr 97%"}, {"frequency_cm-1": 139, "symmetry": "Bg", "kinetic_energy_and_motion": "Sr 100%"}, {"frequency_cm-1": 406, "symmetry": "Eg", "kinetic_energy_and_motion": "O 100%"}, {"frequency_cm-1": 414, "symmetry": "Bg", "kinetic_energy_and_motion": "O 100%"}, {"frequency_cm-1": 576, "symmetry": "Ag", "kinetic_energy_and_motion": "O 100%; stretches Os–O and Mg–O"}, {"frequency_cm-1": 585, "symmetry": "Bg", "kinetic_energy_and_motion": "O 100%; stretches Os–O and Mg–O"}, {"frequency_cm-1": 818, "symmetry": "Ag", "kinetic_energy_and_motion": "O 100%; stretches Os–O and Mg–O"}], "optical_modes_by_where_symmetry_allows_them": {"Raman": "3Ag + 3Bg + 3Eg", "infrared": "4Au + 5Eu", "neither Raman nor infrared": "Bu"}}, "structure": {"cell": {"a": 5.548, "c": 7.934}, "sites": [["Sr", "4d", 0, 0.5, 0.25], ["Mg", "2a", 0, 0, 0], ["Os", "2b", 0, 0, 0.5], ["O", "4e", 0, 0, 0.258], ["O", "8h", 0.2286, 0.2873, 0]], "relaxed_in": "r²SCAN", "starting_structure": "a calculated one from the Materials Project"}, "ground_state": {"method": "r²SCAN", "program": "dft", "energy_above_hull_meV_per_atom": 0, "magnetic_order": "ferromagnetic"}, "notes_on_the_results": {"notes": ["In r²SCAN the crystal has no gap, so any laser would be in resonance.", "A separate calculation of its harmonic spectrum, by frozen waves, found no imaginary mode at its own wavevectors.", "The remaining notes are on the crystal's structure and ground state.", "The Os ions lie on a symmetry axis and, by a rough count from the net moment, may have their d level partly filled. Uniform strains that split it led to no clearly lower state, but no run started from a Jahn–Teller distortion that alternates from ion to ion. So r²SCAN could have missed a gap that needs such a distortion, or an order of the orbitals or charges."]}, "run_times": {"this_property": ["r²SCAN finite-difference Γ-point phonons with their ground state (10 atoms, 9×9×9 k-mesh, spin-polarised): 12 min on 16 vCPUs (Intel Xeon)."]}}